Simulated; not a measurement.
{"formula": "Rb6AgF8", "space_group": "P-1", "property": "effective masses", "method": {"name": "r²SCAN without spin–orbit coupling or phonons, as the bare bands' conductivity masses, averaged over each edge's carriers at 300 K", "program": "The DFT code and BoltzTraP2 26.3.1"}, "notes": ["A carrier's mass is the harmonic mean over directions.", "The distance to the next band is the least at one k-point, among the states within 0.1 eV of the edge.", "A density-of-states mass is that of one band with both spins which would hold as many carriers.", "The moments are held in their order, which a real crystal may have lost at 300 K. Another order, even of nearly the same energy, can halve or double a heavy mass.", "Values are capped at 50 mₑ. A heavier mass is only rough, and the interpolation's noise can make it far too light.", "Coordinates of k are in the reciprocal axes of the conventional cell.", "The remaining notes are on the crystal's structure and ground state.", "r²SCAN can choose the wrong magnetic order, or give one to a crystal that really has none."], "caution": "Some of these results are doubtful; see the notes after them.", "values": {"electron_mass_mₑ": "over 50", "electron_masses_by_direction_mₑ": {"at 11° from b": "over 50", "at 10° from a": "over 50", "at 3° from the normal to the ab plane": "over 50"}, "electron_density_of_states_mass_mₑ": 21, "effective_density_of_conduction_states_at_300_K_per_cm3": 2.5e+21, "conduction_bottom_at": "zone-boundary point k = (0.5, 0, 0)", "distance_to_the_next_conduction_band_of_its_spin_eV": 3.76, "distance_to_the_conduction_bottom_of_the_other_spin_eV": 3.71, "hole_mass_mₑ": "over 50", "hole_masses_by_direction_mₑ": {"at 10° from b": "over 50", "at 22° from [1−11]": "over 50", "at 20° from the normal to the bc plane": "over 50"}, "hole_density_of_states_mass_mₑ": 22, "effective_density_of_valence_states_at_300_K_per_cm3": 2.6e+21, "valence_top_at": "zone-boundary point k = (0.5, 0.5, 0)", "distance_to_the_next_valence_band_of_its_spin_eV": 0.77, "distance_to_the_valence_top_of_the_other_spin_eV": 0.17}, "structure": {"cell": {"a": 7.052, "b": 7.129, "c": 7.328, "alpha": 69.04, "beta": 67.42, "gamma": 69.29}, "sites": [["Rb", "2i", 0.067, 0.4881, 0.6926], ["Rb", "2i", 0.291, 0.9423, 0.5153], ["Rb", "2i", 0.4864, 0.7007, 0.0686], ["Ag", "1a", 0, 0, 0], ["F", "2i", 0.0989, 0.8178, 0.3348], ["F", "2i", 0.1418, 0.7112, 0.9186], ["F", "2i", 0.2958, 0.0847, 0.8483], ["F", "2i", 0.3514, 0.3395, 0.3342]], "relaxed_in": "r²SCAN", "starting_structure": "a calculated one from the Alexandria database"}, "ground_state": {"method": "r²SCAN", "program": "dft", "energy_above_hull_meV_per_atom": 47, "magnetic_order": "ferromagnetic", "kind_of_order_is_decided_in_this_method": false}, "notes_on_the_results": {"notes": ["The conduction band comes within 0.02 eV of its bottom at a point near k = (0.33, −0.2, 0.15) too.", "Electrons, whose edge lies at the zone-boundary point k = (0.5, 0, 0): 430 mₑ at 11° from b, 1400 at 10° from a and 6500 at 3° from the normal to the ab plane, with a harmonic mean of 930. Their band comes within 0.02 eV of that edge at a point near k = (0.33, −0.2, 0.15), where the gap counts as direct. Their density-of-states mass, that of one band with both spins which would hold as many carriers as all their valleys do, is 21.5 mₑ. At the edge's own wavevector, the next band of its spin lies 5.10 eV higher. Among the states within 0.1 eV of the edge, that vertical distance falls to about 3.76 eV. The other spin's edge lies about 3.71 eV higher.", "The valence band comes within 0.02 eV of its top at a point near k = (0.33, −0.2, 0.15) too.", "Holes, whose edge lies at the zone-boundary point k = (0.5, 0.5, 0): 770 mₑ at 10° from b, 890 at 22° from [1−11] and 6300 at 20° from the normal to the bc plane, with a harmonic mean of 1200. Their band comes within 0.02 eV of that edge at a point near k = (0.33, −0.2, 0.15), where the gap counts as direct. Their density-of-states mass, that of one band with both spins which would hold as many carriers as all their valleys do, is 21.8 mₑ. At the edge's own wavevector, the next band of its spin lies 0.81 eV lower. Among the states within 0.1 eV of the edge, that vertical distance falls to about 0.77 eV. The other spin's edge lies about 0.17 eV lower.", "The gap of these bands, 1.20 eV, is well under HSE06's, 2.91, so their edges may be other states than the real ones, or have other shapes.", "The remaining notes are on the crystal's structure and ground state.", "The crystal's relaxation began in space group R-3 with 15 atoms in the primitive cell, and didn't keep that symmetry.", "The magnetic order is undecided, since the lowest states are too close to rank with confidence. The spins lie 7.1 Å or more apart and hardly couple, so they would be paramagnetic at all but the lowest temperatures.", "Without a U, the gap in r²SCAN of a compound with moments on an open d shell can be several times too narrow."], "on_the_method": {"known_error": "We have no test on magnets or on bands as narrow as its electrons' and holes', whose masses depend strongly on the functional, and whose real carriers often hop as small polarons."}}, "run_times": {"this_property": ["r²SCAN single point with band energies, 4 runs (15 atoms, 150 k-points, spin-polarised): from 14 s (bands at 40 k-points) to 65 s (bands at 320 k-points) on 16 vCPUs, summing to 2.9 min.", "BoltzTraP2, band interpolation and Boltzmann transport (15 atoms, 4 bands, 106 irreducible k-points): 5 s on 4 vCPUs (AMD EPYC).", "Together these used 46 vCPU-minutes."]}}